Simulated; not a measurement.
{"material": "Pd on GaSb(110)", "family": "semiconductors under one contact", "design": {"semiconductor": "GaSb", "face": "(110)", "contact": "Pd"}, "name": "Pd on GaSb(110)", "semiconductor": "GaSb", "semiconductor_face": "(110)", "contact": "Pd", "contact_structure": "fcc", "contact_space_group": "Fm-3m", "spin": "none, so any magnetic order is left out", "terminating_element": null, "segregated_element": null, "method": "Periodic cells of alternating semiconductor and contact, each with two interfaces and its own orientation of the contact, which takes the strain. The learned potential PET-MAD chose each cell's endings and arrangement. Our DFT code then relaxed all but the semiconductor's middle in r²SCAN (PAW, 480 eV). A barrier joins r²SCAN's Fermi level to the bulk's HSE06 band edges through the electrostatic potential in that middle, with spin–orbit coupling in the valence edge. It and the interface energy are means of the cell's two interfaces. The interface energy is against the bulk semiconductor and the strained contact, whose strain energy is the learned potential's, at the chemical potentials given, and against the pure element for any added atoms. A relaxation has settled once its forces are under 0.12 eV/Å and the next step promises under 0.03 eV, or once they are under 0.35 eV/Å and two steps have gained under 0.03 eV.", "check_against_measurements": {"summary": "The calculated electron barriers were compared with 84 published values, for cleanly laid metals and a few silicides on 16 semiconductors, and their difference between two semiconductors under one contact was 0.42 eV off (root mean square), or 0.38 eV without two partly finished cases. Diamond, SiC, GaN and ZnO were then set aside, as their barriers had been 0.6 to 1.2 eV off in separate checks of changing the contact, and on the other eleven it was 0.30 eV off, against 0.58 eV for predicting none, with barriers that were 0.16 eV too low on average, and nearly 0.4 eV on ZnS, ZnTe and CdTe. The difference between two contacts on one III–V crystal was worse than predicting none, and so was that between two nitrides or other such compounds on Si or Ge. On Ge, counting a later comparison, six of the seven contacts that were calculated under 0.35 eV measure 0.49 to 0.60. The ordered alloys, InAs, GaSb, AlSb, AlP, BP, BAs, BeTe, CdSe, the polar faces of CdS, compound contacts on any of these but Si and Ge, hole barriers, interface energies and the effect of changing the face are unchecked.", "properties": {"electron barrier": {"bar": "missed, with an error in a change of 0.42 eV, against a bar of 0.40 and 1.50 for predicting no change, once two partly finished cases are counted", "least_change_taken_as_resolved": "0.45 eV"}}, "failed": {"a barrier's change between two contacts on one III–V crystal": "an error in a change of 0.22 eV, against a bar of 0.40 and 0.17 for predicting no change", "a barrier's change between two nitrides or other such compounds on Si or Ge": "an error in a change of 0.36 eV, against a bar of 0.40 and 0.26 for predicting no change"}}, "notes": ["every interface is clean and at 0 K; the search lets the outer 3 to 4 Å of each crystal mix, which for a reactive metal can take up most or all of the contact, as that may be only 11 Å thick", "the search is short and can miss the lowest arrangement, and the barriers have no image lowering or band bending", "VASP supplied the band edges' small steps from the k-mesh to the true extrema, and the spin–orbit shift", "the k-mesh is shifted to leave out the zone's centre, so states at a band's very edge aren't sampled; a negative barrier means that the Fermi level lies in the band, and its size is rough"], "caution": "Some of these results are doubtful; see the notes after them.", "electron_barrier_eV": 0.43, "hole_barrier_eV": 0.1, "hse06_band_gap_eV": 0.54, "interface_energy_J_per_m2": -2.07, "values_are": "means over the cells", "cells_without_a_result": 0, "barrier_standard_error_eV": 0.07, "barrier_standard_error_is": "from the 0.14 eV by which such a contact's cells usually scatter", "chemical_potentials_against_the_elements_eV": {"Ga": -0.23, "Sb": -0.23, "Pd": 0.0}, "cells": [{"contact_face": "(111)", "contact_strains_percent": [3.0, -2.4], "area_angstrom2": 106.4, "formula": "Ga56Pd96Sb57", "electron_barrier_eV": 0.41, "hole_barrier_eV": 0.13, "interface_energy_J_per_m2": -2.01, "k_mesh": [4, 2, 1], "largest_force_eV_per_angstrom": 0.054, "relaxation_settled": true, "thickest_mixed_layer_angstrom": 8.2, "contact_atoms": 96, "contact_atoms_over_3.6_angstrom_from_the_semiconductors": 14, "structure_from_the_learned_potential": {"lattice_angstrom": [[4.336, 6.132, 0.0], [-13.008, 6.132, 0.0], [-5.854, 1.186, 41.341]], "species": ["Ga", "Sb", "Pd", "Pd", "Pd", "Pd", "Pd", "Pd", "Pd", "Pd", "Pd", "Pd", "Pd", "Pd", "Pd", "Pd", "Ga", "Ga", "Pd", "Ga", "Sb", "Ga", "Sb", "Pd", "Pd", "Ga", "Pd", "Pd", "Pd", "Pd", "Pd", "Sb", "Pd", "Sb", "Pd", "Pd", "Pd", "Pd", "Ga", "Pd", "Sb", "Pd", "Sb", "Sb", "Ga", "Pd", "Sb", "Sb", "Pd", "Pd", "Pd", "Sb", "Sb", "Pd", "Ga", "Ga", "Ga", "Ga", "Ga", "Ga", "Ga", "Ga", "Sb", "Sb", "Sb", "Sb", "Sb", "Sb", "Sb", "Sb", "Ga", "Ga", "Ga", "Ga", "Sb", "Sb", "Sb", "Sb", "Ga", "Ga", "Ga", "Ga", "Sb", "Sb", "Sb", "Sb", "Ga", "Ga", "Ga", "Ga", "Sb", "Sb", "Sb", "Sb", "Ga", "Ga", "Ga", "Ga", "Sb", "Sb", "Sb", "Sb", "Ga", "Ga", "Ga", "Ga", "Sb", "Sb", "Sb", "Sb", "Ga", "Ga", "Ga", "Ga", "Sb", "Sb", "Sb", "Sb", "Ga", "Ga", "Ga", "Ga", "Sb", "Ga", "Pd", "Ga", "Sb", "Ga", "Sb", "Pd", "Sb", "Ga", "Sb", "Sb", "Pd", "Sb", "Pd", "Ga", "Pd", "Pd", "Sb", "Pd", "Pd", "Pd", "Sb", "Pd", "Pd", "Ga", "Pd", "Pd", "Pd", "Sb", "Pd", "Pd", "Pd", "Ga", "Ga", "Ga", "Ga", "Ga", "Pd", "Pd", "Sb", "Pd", "Pd", "Pd", "Pd", "Pd", "Pd", "Pd", "Pd", "Pd", "Pd", "Pd", "Sb", "Sb", "Ga", "Pd", "Pd", "Pd", "Pd", "Pd", "Pd", "Pd", "Pd", "Pd", "Pd", "Pd", "Pd", "Pd", "Pd", "Pd", "Pd", "Pd", "Pd", "Pd", "Pd", "Pd", "Pd", "Pd", "Pd", "Pd", "Pd", "Pd", "Pd", "Pd", "Pd", "Pd", "Pd"], "cartesian_positions_angstrom": [[-5.181, 7.399, -17.815], [-7.301, 9.61, -17.813], [-4.286, 2.982, -17.779], [0.501, 1.871, -17.7], [-10.629, 6.027, -17.745], [1.117, 4.506, -17.746], [-3.498, 5.583, -17.666], [-4.603, 10.032, -17.693], [2.001, 7.183, -17.668], [-9.025, 11.536, -17.591], [-7.972, 6.79, -17.546], [-0.69, 6.381, -17.571], [-6.155, 4.859, -17.368], [-1.523, 3.687, -17.591], [-2.614, 8.257, -17.401], [-9.852, 8.802, -17.437], [2.456, 4.635, -15.805], [-0.815, 1.652, -15.733], [-6.397, 8.293, -15.716], [-10.979, 7.314, -15.721], [0.642, 8.055, -15.545], [-7.625, 3.807, -15.606], [-2.313, 6.303, -15.504], [-9.921, 4.845, -15.323], [-4.329, 4.463, -15.099], [-8.326, 6.747, -15.101], [-8.475, 11.824, -14.82], [-1.574, 3.826, -14.815], [0.43, 5.704, -14.494], [-9.169, 9.024, -14.549], [1.003, 2.966, -14.282], [-5.631, 6.384, -14.004], [-1.787, 8.596, -14.243], [-6.966, 9.954, -13.323], [-1.711, 1.362, -13.327], [-4.638, 8.728, -13.358], [-10.51, 6.641, -13.278], [-7.715, 5.028, -13.252], [2.3, 4.902, -13.058], [-3.052, 6.392, -12.738], [-3.133, 3.768, -12.697], [-8.556, 11.616, -12.054], [-0.466, 6.276, -11.994], [0.612, 1.87, -11.927], [-2.455, 9.133, -11.916], [-9.77, 9.009, -11.807], [-8.606, 6.609, -11.407], [-4.815, 7.635, -10.909], [-0.142, 8.625, -10.944], [-4.205, 10.246, -10.221], [-4.099, 5.167, -10.096], [-8.634, 10.575, -9.711], [-0.152, 4.604, -9.61], [-6.75, 6.183, -9.615], [-10.996, 9.152, -9.626], [-2.551, 3.389, -9.447], [-6.079, 3.741, -9.41], [-6.278, 9.417, -9.142], [-8.74, 5.643, -8.017], [-4.276, 6.037, -7.769], [-8.695, 12.262, -7.606], [-0.064, 6.229, -7.514], [-2.169, 7.813, -7.652], [-10.773, 7.513, -7.592], [-2.194, 1.532, -7.585], [-6.521, 7.494, -7.341], [-8.672, 4.599, -5.42], [-4.336, 4.599, -5.42], [-8.672, 10.731, -5.42], [0.0, 4.599, -5.42], [-6.504, 9.198, -5.42], [-6.504, 3.066, -5.42], [-10.84, 9.198, -5.42], [-2.168, 3.066, -5.42], [-6.504, 7.665, -3.252], [-2.168, 7.665, -3.252], [-10.84, 7.665, -3.252], [-2.168, 1.533, -3.252], [-8.672, 6.132, -3.252], [-4.336, 6.132, -3.252], [0.0, 0.0, -3.252], [0.0, 6.132, -3.252], [-8.672, 4.599, -1.084], [-4.336, 4.599, -1.084], [-8.672, 10.731, -1.084], [0.0, 4.599, -1.084], [-6.504, 9.198, -1.084], [-6.504, 3.066, -1.084], [-10.84, 9.198, -1.084], [-2.168, 3.066, -1.084], [-6.504, 7.665, 1.084], [-2.168, 7.665, 1.084], [-10.84, 7.665, 1.084], [-2.168, 1.533, 1.084], [-8.672, 6.132, 1.084], [-4.336, 6.132, 1.084], [-13.008, 6.132, 1.084], [0.0, 6.132, 1.084], [-8.672, 4.599, 3.252], [-4.336, 4.599, 3.252], [-8.672, 10.731, 3.252], [0.0, 4.599, 3.252], [-6.504, 9.198, 3.252], [-6.504, 3.066, 3.252], [2.168, 3.066, 3.252], [-2.168, 3.066, 3.252], [-6.504, 7.665, 5.42], [-2.168, 7.665, 5.42], [-10.84, 7.665, 5.42], [-2.168, 1.533, 5.42], [-8.672, 6.132, 5.42], [-4.336, 6.132, 5.42], [-13.008, 6.132, 5.42], [0.0, 6.132, 5.42], [-8.705, 10.621, 7.47], [-4.303, 4.492, 7.469], [0.135, 4.64, 7.657], [-8.664, 4.653, 7.636], [-1.991, 3.04, 7.641], [-2.185, 9.192, 7.59], [-6.456, 9.14, 7.691], [-10.857, 8.949, 7.814], [-0.338, 0.758, 9.046], [-4.358, 6.06, 9.541], [-8.677, 9.008, 9.756], [-8.948, 6.423, 9.651], [-2.19, 7.557, 9.714], [0.02, 5.996, 10.016], [-2.941, 2.246, 10.123], [-11.106, 7.791, 10.023], [-6.302, 7.772, 10.093], [2.242, 4.029, 10.746], [-7.986, 11.013, 11.387], [-4.471, 9.789, 11.44], [2.724, 6.436, 11.38], [-4.654, 4.424, 11.717], [0.372, 4.744, 12.172], [-9.231, 8.261, 12.28], [-2.158, 3.47, 12.417], [-2.189, 8.74, 12.075], [0.392, 2.024, 12.355], [-7.352, 6.469, 12.368], [0.469, 7.498, 12.808], [-10.002, 5.925, 11.836], [-1.937, 6.15, 12.686], [-9.758, 10.581, 13.325], [-5.823, 9.99, 13.737], [1.208, 5.766, 14.434], [-5.839, 4.623, 14.075], [1.142, 3.245, 14.608], [-10.91, 6.868, 14.264], [-5.672, 7.344, 14.243], [-8.182, 8.403, 14.496], [-1.262, 1.381, 14.368], [-1.57, 7.806, 14.712], [-3.816, 3.107, 14.668], [-8.641, 5.834, 14.53], [-1.242, 4.019, 14.713], [-3.504, 9.372, 14.54], [-7.901, 10.974, 14.92], [-3.494, 5.782, 14.978], [2.852, 5.319, 16.314], [-10.799, 8.914, 17.037], [0.849, 7.327, 16.408], [-5.661, 10.365, 16.513], [-7.34, 4.946, 16.554], [-2.633, 3.933, 16.841], [-5.303, 3.262, 16.818], [-6.434, 7.592, 16.708], [0.094, 4.629, 16.749], [-3.737, 8.289, 16.724], [-11.867, 6.322, 16.876], [-9.153, 6.925, 16.757], [-8.232, 9.622, 16.968], [-0.965, 1.766, 17.079], [-1.711, 6.574, 17.071], [-4.805, 5.706, 17.148], [0.406, 3.043, 19.076], [-9.049, 12.602, 19.209], [-9.834, 10.023, 19.212], [-1.477, 4.974, 19.178], [-2.35, 2.314, 19.173], [1.252, 5.782, 18.989], [-4.224, 4.25, 19.171], [-0.641, 7.746, 19.11], [-6.213, 6.096, 19.108], [-2.635, 9.561, 19.04], [-3.439, 6.874, 19.102], [-8.006, 8.011, 19.134], [-8.849, 5.314, 18.991], [-5.335, 8.796, 18.997], [-10.667, 7.285, 19.194], [-7.14, 10.736, 19.148], [-1.189, 3.383, 21.444], [2.393, 6.83, 21.398], [1.496, 4.149, 21.355], [-3.064, 5.358, 21.449], [-3.844, 2.694, 21.427], [-0.338, 6.157, 21.323], [-5.833, 4.542, 21.36], [-2.272, 8.034, 21.376], [-7.712, 6.449, 21.417], [-4.183, 9.918, 21.314], [-5.001, 7.248, 21.351], [-9.544, 8.424, 21.471], [-10.391, 5.706, 21.384], [-6.883, 9.116, 21.389], [-12.267, 7.608, 21.517], [-8.698, 11.066, 21.55]]}, "structure_relaxed_in_r2scan": {"lattice_angstrom": [[4.336, 6.132, 0.0], [-13.008, 6.132, 0.0], [-5.873, 1.173, 41.337]], "species": ["Ga", "Sb", "Pd", "Pd", "Pd", "Pd", "Pd", "Pd", "Pd", "Pd", "Pd", "Pd", "Pd", "Pd", "Pd", "Pd", "Ga", "Ga", "Pd", "Ga", "Sb", "Ga", "Sb", "Pd", "Pd", "Ga", "Pd", "Pd", "Pd", "Pd", "Pd", "Sb", "Pd", "Sb", "Pd", "Pd", "Pd", "Pd", "Ga", "Pd", "Sb", "Pd", "Sb", "Sb", "Ga", "Pd", "Sb", "Sb", "Pd", "Pd", "Pd", "Sb", "Sb", "Pd", "Ga", "Ga", "Ga", "Ga", "Ga", "Ga", "Ga", "Ga", "Sb", "Sb", "Sb", "Sb", "Sb", "Sb", "Sb", "Sb", "Ga", "Ga", "Ga", "Ga", "Sb", "Sb", "Sb", "Sb", "Ga", "Ga", "Ga", "Ga", "Sb", "Sb", "Sb", "Sb", "Ga", "Ga", "Ga", "Ga", "Sb", "Sb", "Sb", "Sb", "Ga", "Ga", "Ga", "Ga", "Sb", "Sb", "Sb", "Sb", "Ga", "Ga", "Ga", "Ga", "Sb", "Sb", "Sb", "Sb", "Ga", "Ga", "Ga", "Ga", "Sb", "Sb", "Sb", "Sb", "Ga", "Ga", "Ga", "Ga", "Sb", "Ga", "Pd", "Ga", "Sb", "Ga", "Sb", "Pd", "Sb", "Ga", "Sb", "Sb", "Pd", "Sb", "Pd", "Ga", "Pd", "Pd", "Sb", "Pd", "Pd", "Pd", "Sb", "Pd", "Pd", "Ga", "Pd", "Pd", "Pd", "Sb", "Pd", "Pd", "Pd", "Ga", "Ga", "Ga", "Ga", "Ga", "Pd", "Pd", "Sb", "Pd", "Pd", "Pd", "Pd", "Pd", "Pd", "Pd", "Pd", "Pd", "Pd", "Pd", "Sb", "Sb", "Ga", "Pd", "Pd", "Pd", "Pd", "Pd", "Pd", "Pd", "Pd", "Pd", "Pd", "Pd", "Pd", "Pd", "Pd", "Pd", "Pd", "Pd", "Pd", "Pd", "Pd", "Pd", "Pd", "Pd", "Pd", "Pd", "Pd", "Pd", "Pd", "Pd", "Pd", "Pd", "Pd"], "cartesian_positions_angstrom": [[-5.199, 7.372, -17.843], [-7.314, 9.609, -17.869], [-4.31, 2.983, -17.795], [0.502, 1.869, -17.697], [-10.635, 6.028, -17.746], [1.103, 4.515, -17.75], [-3.516, 5.568, -17.661], [-4.642, 10.002, -17.701], [1.999, 7.188, -17.682], [-9.029, 11.531, -17.585], [-7.971, 6.784, -17.557], [-0.705, 6.385, -17.602], [-6.169, 4.838, -17.305], [-1.534, 3.684, -17.573], [-2.632, 8.253, -17.402], [-9.857, 8.817, -17.449], [2.436, 4.64, -15.809], [-0.845, 1.686, -15.743], [-6.406, 8.306, -15.765], [-10.972, 7.34, -15.73], [0.599, 8.038, -15.564], [-7.713, 3.771, -15.61], [-2.287, 6.292, -15.53], [-9.954, 4.868, -15.32], [-4.3, 4.452, -15.054], [-8.347, 6.762, -15.096], [-8.488, 11.865, -14.797], [-1.556, 3.854, -14.777], [0.472, 5.701, -14.417], [-9.178, 9.056, -14.56], [0.99, 2.952, -14.25], [-5.683, 6.364, -14.04], [-1.845, 8.6, -14.261], [-6.976, 9.952, -13.328], [-1.664, 1.376, -13.311], [-4.674, 8.695, -13.404], [-10.504, 6.695, -13.289], [-7.745, 4.966, -13.254], [2.392, 4.883, -13.098], [-3.054, 6.366, -12.752], [-3.142, 3.735, -12.668], [-8.519, 11.615, -12.019], [-0.505, 6.282, -11.986], [0.63, 1.866, -11.876], [-2.457, 9.1, -11.918], [-9.708, 9.005, -11.781], [-8.623, 6.567, -11.419], [-4.835, 7.657, -10.932], [-0.108, 8.603, -10.88], [-4.179, 10.238, -10.178], [-4.094, 5.179, -10.078], [-8.618, 10.536, -9.674], [-0.143, 4.609, -9.61], [-6.767, 6.208, -9.634], [-10.983, 9.158, -9.594], [-2.54, 3.437, -9.39], [-6.082, 3.736, -9.44], [-6.262, 9.39, -9.118], [-8.716, 5.651, -7.991], [-4.26, 6.047, -7.747], [-8.703, 12.26, -7.602], [-0.073, 6.231, -7.513], [-2.16, 7.83, -7.653], [-10.771, 7.488, -7.579], [-2.199, 1.527, -7.583], [-6.512, 7.463, -7.322], [-8.672, 4.599, -5.42], [-4.336, 4.599, -5.42], [-8.672, 10.731, -5.42], [0.0, 4.599, -5.42], [-6.504, 9.198, -5.42], [-6.504, 3.066, -5.42], [-10.84, 9.198, -5.42], [-2.168, 3.066, -5.42], [-6.504, 7.665, -3.252], [-2.168, 7.665, -3.252], [-10.84, 7.665, -3.252], [-2.168, 1.533, -3.252], [-8.672, 6.132, -3.252], [-4.336, 6.132, -3.252], [0.0, 0.0, -3.252], [0.0, 6.132, -3.252], [-8.672, 4.599, -1.084], [-4.336, 4.599, -1.084], [-8.672, 10.731, -1.084], [0.0, 4.599, -1.084], [-6.504, 9.198, -1.084], [-6.504, 3.066, -1.084], [-10.84, 9.198, -1.084], [-2.168, 3.066, -1.084], [-6.504, 7.665, 1.084], [-2.168, 7.665, 1.084], [-10.84, 7.665, 1.084], [-2.168, 1.533, 1.084], [-8.672, 6.132, 1.084], [-4.336, 6.132, 1.084], [-13.008, 6.132, 1.084], [0.0, 6.132, 1.084], [-8.672, 4.599, 3.252], [-4.336, 4.599, 3.252], [-8.672, 10.731, 3.252], [0.0, 4.599, 3.252], [-6.504, 9.198, 3.252], [-6.504, 3.066, 3.252], [2.168, 3.066, 3.252], [-2.168, 3.066, 3.252], [-6.504, 7.665, 5.42], [-2.168, 7.665, 5.42], [-10.84, 7.665, 5.42], [-2.168, 1.533, 5.42], [-8.672, 6.132, 5.42], [-4.336, 6.132, 5.42], [-13.008, 6.132, 5.42], [0.0, 6.132, 5.42], [-8.729, 10.596, 7.456], [-4.305, 4.514, 7.46], [0.165, 4.632, 7.641], [-8.646, 4.671, 7.645], [-2.002, 3.086, 7.616], [-2.173, 9.19, 7.591], [-6.447, 9.176, 7.669], [-10.855, 8.934, 7.819], [-0.35, 0.701, 9.067], [-4.34, 6.059, 9.551], [-8.67, 8.918, 9.783], [-8.924, 6.373, 9.693], [-2.142, 7.511, 9.672], [0.075, 5.986, 10.011], [-2.883, 2.253, 10.11], [-11.104, 7.739, 10.028], [-6.268, 7.784, 10.049], [2.247, 3.956, 10.798], [-8.029, 11.016, 11.343], [-4.497, 9.696, 11.495], [2.665, 6.389, 11.394], [-4.653, 4.389, 11.656], [0.362, 4.736, 12.18], [-9.289, 8.194, 12.304], [-2.194, 3.501, 12.406], [-2.153, 8.699, 12.013], [0.367, 2.014, 12.37], [-7.364, 6.491, 12.348], [0.474, 7.516, 12.857], [-10.014, 5.829, 11.83], [-1.907, 6.152, 12.711], [-9.782, 10.522, 13.328], [-5.809, 9.966, 13.808], [1.237, 5.739, 14.415], [-5.838, 4.624, 14.006], [1.107, 3.211, 14.644], [-10.891, 6.88, 14.234], [-5.675, 7.321, 14.257], [-8.168, 8.397, 14.479], [-1.292, 1.422, 14.372], [-1.596, 7.834, 14.724], [-3.817, 3.128, 14.681], [-8.644, 5.846, 14.536], [-1.251, 4.054, 14.712], [-3.5, 9.406, 14.592], [-7.904, 10.986, 14.899], [-3.503, 5.799, 14.996], [2.849, 5.317, 16.295], [-10.791, 8.93, 17.059], [0.834, 7.323, 16.392], [-5.655, 10.381, 16.562], [-7.326, 4.98, 16.536], [-2.628, 3.924, 16.847], [-5.295, 3.287, 16.822], [-6.431, 7.612, 16.711], [0.084, 4.638, 16.764], [-3.743, 8.299, 16.751], [-11.875, 6.352, 16.84], [-9.152, 6.942, 16.758], [-8.234, 9.624, 16.956], [-0.991, 1.735, 17.093], [-1.716, 6.595, 17.084], [-4.8, 5.73, 17.175], [0.395, 3.042, 19.067], [-9.056, 12.601, 19.214], [-9.828, 10.03, 19.221], [-1.472, 4.978, 19.176], [-2.357, 2.305, 19.176], [1.247, 5.782, 18.982], [-4.221, 4.262, 19.181], [-0.648, 7.759, 19.119], [-6.207, 6.122, 19.115], [-2.634, 9.587, 19.029], [-3.43, 6.893, 19.125], [-7.999, 8.028, 19.129], [-8.835, 5.341, 18.989], [-5.326, 8.816, 19.01], [-10.665, 7.296, 19.182], [-7.141, 10.75, 19.138], [-1.208, 3.38, 21.421], [2.368, 6.816, 21.402], [1.477, 4.14, 21.314], [-3.065, 5.37, 21.454], [-3.854, 2.69, 21.426], [-0.356, 6.166, 21.312], [-5.833, 4.54, 21.353], [-2.288, 8.049, 21.372], [-7.728, 6.437, 21.415], [-4.198, 9.92, 21.307], [-5.015, 7.25, 21.34], [-9.566, 8.417, 21.473], [-10.406, 5.706, 21.369], [-6.91, 9.108, 21.375], [-12.287, 7.6, 21.501], [-8.712, 11.067, 21.564]]}}, {"contact_face": "(110)", "contact_strains_percent": [4.6, 4.6], "area_angstrom2": 106.4, "formula": "Ga47Pd94Sb48", "electron_barrier_eV": 0.45, "hole_barrier_eV": 0.08, "interface_energy_J_per_m2": -2.26, "k_mesh": [4, 2, 1], "largest_force_eV_per_angstrom": 0.057, "relaxation_settled": true, "thickest_mixed_layer_angstrom": 7.3, "contact_atoms": 94, "contact_atoms_over_3.6_angstrom_from_the_semiconductors": 16, "structure_from_the_learned_potential": {"lattice_angstrom": [[8.672, 0.0, 0.0], [0.0, 12.264, 0.0], [0.254, -3.967, 36.553]], "species": ["Pd", "Pd", "Pd", "Pd", "Pd", "Pd", "Pd", "Pd", "Pd", "Ga", "Ga", "Ga", "Ga", "Sb", "Sb", "Sb", "Pd", "Pd", "Pd", "Sb", "Pd", "Pd", "Pd", "Pd", "Pd", "Pd", "Sb", "Pd", "Sb", "Pd", "Sb", "Pd", "Ga", "Ga", "Pd", "Sb", "Pd", "Ga", "Pd", "Pd", "Pd", "Pd", "Ga", "Pd", "Ga", "Pd", "Ga", "Ga", "Sb", "Ga", "Sb", "Sb", "Sb", "Sb", "Sb", "Sb", "Sb", "Ga", "Ga", "Ga", "Ga", "Sb", "Sb", "Sb", "Sb", "Ga", "Ga", "Ga", "Ga", "Sb", "Sb", "Sb", "Sb", "Ga", "Ga", "Ga", "Ga", "Sb", "Sb", "Sb", "Sb", "Ga", "Ga", "Ga", "Ga", "Sb", "Sb", "Sb", "Sb", "Ga", "Ga", "Ga", "Ga", "Sb", "Sb", "Sb", "Sb", "Ga", "Ga", "Ga", "Ga", "Sb", "Sb", "Sb", "Sb", "Ga", "Ga", "Ga", "Pd", "Pd", "Ga", "Pd", "Ga", "Pd", "Pd", "Ga", "Pd", "Pd", "Pd", "Sb", "Pd", "Sb", "Sb", "Ga", "Sb", "Sb", "Pd", "Pd", "Pd", "Pd", "Pd", "Pd", "Pd", "Pd", "Pd", "Pd", "Pd", "Pd", "Sb", "Sb", "Sb", "Ga", "Ga", "Ga", "Pd", "Pd", "Pd", "Pd", "Pd", "Pd", "Pd", "Pd", "Ga", "Pd", "Pd", "Pd", "Pd", "Pd", "Pd", "Pd", "Pd", "Pd", "Pd", "Pd", "Pd", "Pd", "Pd", "Pd", "Pd", "Pd", "Pd", "Pd", "Pd", "Pd", "Pd", "Pd", "Pd", "Pd", "Pd", "Pd", "Pd", "Pd", "Pd", "Pd", "Pd", "Pd", "Pd", "Pd", "Pd"], "cartesian_positions_angstrom": [[5.637, 2.802, -15.015], [2.479, 11.007, -15.023], [1.71, 1.484, -14.945], [7.369, 9.782, -14.896], [6.45, 12.394, -14.869], [0.759, 4.231, -14.834], [8.369, 6.89, -14.88], [3.485, 8.313, -14.854], [4.532, 5.542, -14.692], [4.829, 10.58, -14.008], [2.049, 6.221, -13.944], [0.255, 11.953, -14.031], [7.062, 4.648, -13.873], [5.979, 7.75, -13.908], [3.37, 3.191, -13.804], [0.968, 8.982, -13.742], [8.048, 2.167, -13.569], [3.961, 0.576, -13.246], [2.886, 10.286, -12.361], [6.461, 0.547, -12.242], [7.998, 10.511, -12.124], [5.697, 3.126, -12.232], [8.688, 5.82, -12.187], [2.858, 5.091, -11.922], [5.825, 5.995, -11.977], [5.496, 9.374, -11.74], [0.728, 3.256, -11.646], [1.15, 0.554, -11.813], [3.539, 7.58, -11.36], [3.254, 2.467, -11.114], [3.501, 12.197, -10.551], [1.07, 8.406, -11.05], [7.372, 7.825, -11.008], [0.92, 10.891, -10.2], [4.743, 4.552, -9.833], [7.446, 4.885, -9.851], [7.334, 12.13, -9.815], [6.009, 2.386, -9.853], [3.169, 9.706, -9.58], [2.454, 6.228, -9.162], [8.704, 2.438, -9.205], [5.312, 7.65, -9.404], [2.417, 3.705, -9.086], [4.13, 11.861, -7.886], [5.603, 10.23, -9.027], [7.92, 9.404, -9.046], [0.408, 5.721, -7.791], [8.569, 12.182, -7.646], [1.552, 8.409, -7.979], [4.506, 5.876, -7.775], [2.146, 1.463, -7.512], [6.204, 1.252, -7.485], [6.974, 7.539, -7.37], [0.0, 10.731, -5.42], [0.0, 4.599, -5.42], [4.336, 10.731, -5.42], [4.336, 4.599, -5.42], [2.168, 3.066, -5.42], [2.168, 9.198, -5.42], [6.504, 3.066, -5.42], [6.504, 9.198, -5.42], [2.168, 1.533, -3.252], [2.168, 7.665, -3.252], [6.504, 1.533, -3.252], [6.504, 7.665, -3.252], [4.336, 6.132, -3.252], [4.336, 0.0, -3.252], [0.0, 6.132, -3.252], [0.0, 0.0, -3.252], [4.336, 4.599, -1.084], [4.336, 10.731, -1.084], [0.0, 4.599, -1.084], [0.0, 10.731, -1.084], [6.504, 9.198, -1.084], [6.504, 3.066, -1.084], [2.168, 9.198, -1.084], [2.168, 3.066, -1.084], [6.504, 7.665, 1.084], [6.504, 1.533, 1.084], [2.168, 7.665, 1.084], [2.168, 1.533, 1.084], [0.0, 0.0, 1.084], [0.0, 6.132, 1.084], [4.336, 0.0, 1.084], [4.336, 6.132, 1.084], [0.0, 10.731, 3.252], [0.0, 4.599, 3.252], [4.336, 10.731, 3.252], [4.336, 4.599, 3.252], [2.168, 3.066, 3.252], [2.168, 9.198, 3.252], [6.504, 3.066, 3.252], [6.504, 9.198, 3.252], [2.168, 1.533, 5.42], [2.168, 7.665, 5.42], [6.504, 1.533, 5.42], [6.504, 7.665, 5.42], [4.336, 6.132, 5.42], [4.336, 0.0, 5.42], [0.0, 6.132, 5.42], [0.0, 0.0, 5.42], [4.422, 10.998, 7.735], [3.751, 4.543, 7.533], [0.605, 4.388, 7.528], [8.214, 11.242, 7.848], [6.13, 2.768, 7.813], [6.48, 9.124, 7.71], [1.342, 8.352, 7.854], [6.117, 0.32, 9.094], [7.851, 6.895, 7.922], [2.461, 1.062, 8.206], [2.018, 10.744, 8.85], [5.538, 5.855, 8.951], [7.588, 4.605, 9.5], [1.666, 6.112, 9.343], [4.6, 12.798, 11.186], [1.407, 2.826, 9.699], [4.215, 2.418, 9.426], [8.512, 9.122, 9.712], [7.593, 2.177, 10.202], [5.893, 8.06, 9.895], [3.227, 8.407, 9.921], [6.415, 10.479, 10.851], [8.12, 6.807, 10.667], [3.36, 4.534, 10.928], [1.32, 12.345, 10.905], [5.787, 5.679, 11.558], [3.241, 10.639, 11.599], [0.829, 4.821, 11.866], [1.479, 7.816, 11.846], [5.679, 2.822, 11.918], [5.524, 11.125, 13.28], [7.478, 12.642, 12.02], [2.784, 2.049, 12.058], [4.342, 8.107, 12.322], [8.434, 9.994, 12.687], [3.805, 4.292, 13.462], [1.176, 12.228, 13.524], [8.968, 2.549, 13.571], [6.532, 8.532, 13.682], [7.573, 5.526, 13.579], [2.163, 9.618, 13.639], [2.807, 6.631, 13.663], [4.786, 1.435, 13.843], [3.412, 11.758, 14.856], [0.402, 7.73, 14.53], [1.343, 4.916, 14.728], [7.185, 0.872, 14.725], [6.212, 3.546, 14.685], [5.218, 6.369, 14.66], [2.538, 2.212, 14.866], [4.229, 9.086, 14.937], [8.182, 10.808, 15.129], [8.617, 2.932, 16.158], [4.851, 1.568, 16.288], [0.993, 12.543, 16.243], [7.654, 5.688, 16.162], [3.827, 4.34, 16.174], [6.744, 8.445, 16.221], [2.791, 7.05, 16.108], [5.808, 11.128, 16.122], [1.759, 9.775, 16.084], [6.225, 3.654, 17.46], [2.406, 2.302, 17.546], [7.228, 0.9, 17.527], [5.231, 6.381, 17.449], [1.404, 4.993, 17.472], [4.292, 9.097, 17.594], [0.446, 7.707, 17.427], [3.361, 11.794, 17.535], [8.174, 10.437, 17.57], [3.806, 4.335, 18.858], [8.638, 2.955, 18.863], [4.816, 1.584, 18.962], [2.834, 7.05, 18.822], [7.658, 5.692, 18.836], [1.92, 9.764, 18.846], [6.684, 8.421, 18.914], [0.958, 12.505, 18.927], [5.78, 11.127, 18.848], [1.371, 4.996, 20.161], [6.21, 3.641, 20.111], [2.401, 2.293, 20.198], [0.397, 7.752, 20.108], [5.247, 6.356, 20.144], [8.24, 10.456, 20.236], [4.306, 9.065, 20.298], [7.23, 0.922, 20.234], [3.377, 11.838, 20.189]]}, "structure_relaxed_in_r2scan": {"lattice_angstrom": [[8.672, 0.0, 0.0], [0.0, 12.264, 0.0], [0.253, -3.973, 36.555]], "species": ["Pd", "Pd", "Pd", "Pd", "Pd", "Pd", "Pd", "Pd", "Pd", "Ga", "Ga", "Ga", "Ga", "Sb", "Sb", "Sb", "Pd", "Pd", "Pd", "Sb", "Pd", "Pd", "Pd", "Pd", "Pd", "Pd", "Sb", "Pd", "Sb", "Pd", "Sb", "Pd", "Ga", "Ga", "Pd", "Sb", "Pd", "Ga", "Pd", "Pd", "Pd", "Pd", "Ga", "Pd", "Ga", "Pd", "Ga", "Ga", "Sb", "Ga", "Sb", "Sb", "Sb", "Sb", "Sb", "Sb", "Sb", "Ga", "Ga", "Ga", "Ga", "Sb", "Sb", "Sb", "Sb", "Ga", "Ga", "Ga", "Ga", "Sb", "Sb", "Sb", "Sb", "Ga", "Ga", "Ga", "Ga", "Sb", "Sb", "Sb", "Sb", "Ga", "Ga", "Ga", "Ga", "Sb", "Sb", "Sb", "Sb", "Ga", "Ga", "Ga", "Ga", "Sb", "Sb", "Sb", "Sb", "Ga", "Ga", "Ga", "Ga", "Sb", "Sb", "Sb", "Sb", "Ga", "Ga", "Ga", "Pd", "Pd", "Ga", "Pd", "Ga", "Pd", "Pd", "Ga", "Pd", "Pd", "Pd", "Sb", "Pd", "Sb", "Sb", "Ga", "Sb", "Sb", "Pd", "Pd", "Pd", "Pd", "Pd", "Pd", "Pd", "Pd", "Pd", "Pd", "Pd", "Pd", "Sb", "Sb", "Sb", "Ga", "Ga", "Ga", "Pd", "Pd", "Pd", "Pd", "Pd", "Pd", "Pd", "Pd", "Ga", "Pd", "Pd", "Pd", "Pd", "Pd", "Pd", "Pd", "Pd", "Pd", "Pd", "Pd", "Pd", "Pd", "Pd", "Pd", "Pd", "Pd", "Pd", "Pd", "Pd", "Pd", "Pd", "Pd", "Pd", "Pd", "Pd", "Pd", "Pd", "Pd", "Pd", "Pd", "Pd", "Pd", "Pd", "Pd", "Pd"], "cartesian_positions_angstrom": [[5.621, 2.804, -15.019], [2.458, 11.023, -15.021], [1.708, 1.469, -14.943], [7.317, 9.798, -14.889], [6.42, 12.427, -14.864], [0.782, 4.224, -14.811], [8.38, 6.894, -14.866], [3.491, 8.324, -14.83], [4.516, 5.525, -14.707], [4.827, 10.576, -14.035], [2.056, 6.24, -13.935], [0.173, 11.966, -14.07], [7.08, 4.63, -13.878], [5.972, 7.712, -13.946], [3.351, 3.175, -13.818], [0.956, 9.014, -13.768], [8.041, 2.165, -13.538], [3.977, 0.566, -13.266], [2.904, 10.255, -12.377], [6.449, 0.553, -12.2], [7.984, 10.527, -12.124], [5.693, 3.168, -12.263], [8.706, 5.762, -12.183], [2.836, 5.066, -11.921], [5.837, 6.009, -11.979], [5.493, 9.312, -11.807], [0.726, 3.194, -11.572], [1.246, 0.517, -11.914], [3.535, 7.543, -11.352], [3.312, 2.426, -11.106], [3.509, 12.15, -10.542], [1.076, 8.412, -11.095], [7.394, 7.813, -11.057], [0.922, 10.898, -10.202], [4.724, 4.564, -9.811], [7.445, 4.869, -9.851], [7.34, 12.083, -9.774], [5.904, 2.378, -9.857], [3.18, 9.656, -9.596], [2.501, 6.207, -9.106], [8.584, 2.406, -9.141], [5.332, 7.622, -9.41], [2.399, 3.664, -9.096], [4.158, 11.862, -7.894], [5.604, 10.2, -8.995], [7.907, 9.358, -9.102], [0.391, 5.719, -7.813], [8.611, 12.212, -7.636], [1.532, 8.389, -7.971], [4.544, 5.906, -7.73], [2.177, 1.471, -7.509], [6.234, 1.28, -7.491], [6.993, 7.536, -7.362], [0.0, 10.731, -5.42], [0.0, 4.599, -5.42], [4.336, 10.731, -5.42], [4.336, 4.599, -5.42], [2.168, 3.066, -5.42], [2.168, 9.198, -5.42], [6.504, 3.066, -5.42], [6.504, 9.198, -5.42], [2.168, 1.533, -3.252], [2.168, 7.665, -3.252], [6.504, 1.533, -3.252], [6.504, 7.665, -3.252], [4.336, 6.132, -3.252], [4.336, 0.0, -3.252], [0.0, 6.132, -3.252], [0.0, 0.0, -3.252], [4.336, 4.599, -1.084], [4.336, 10.731, -1.084], [0.0, 4.599, -1.084], [0.0, 10.731, -1.084], [6.504, 9.198, -1.084], [6.504, 3.066, -1.084], [2.168, 9.198, -1.084], [2.168, 3.066, -1.084], [6.504, 7.665, 1.084], [6.504, 1.533, 1.084], [2.168, 7.665, 1.084], [2.168, 1.533, 1.084], [0.0, 0.0, 1.084], [0.0, 6.132, 1.084], [4.336, 0.0, 1.084], [4.336, 6.132, 1.084], [0.0, 10.731, 3.252], [0.0, 4.599, 3.252], [4.336, 10.731, 3.252], [4.336, 4.599, 3.252], [2.168, 3.066, 3.252], [2.168, 9.198, 3.252], [6.504, 3.066, 3.252], [6.504, 9.198, 3.252], [2.168, 1.533, 5.42], [2.168, 7.665, 5.42], [6.504, 1.533, 5.42], [6.504, 7.665, 5.42], [4.336, 6.132, 5.42], [4.336, 0.0, 5.42], [0.0, 6.132, 5.42], [0.0, 0.0, 5.42], [4.427, 11.034, 7.776], [3.703, 4.577, 7.564], [0.617, 4.336, 7.465], [8.203, 11.235, 7.862], [6.195, 2.737, 7.851], [6.468, 9.126, 7.692], [1.351, 8.354, 7.873], [6.151, 0.321, 9.134], [7.858, 6.879, 7.889], [2.446, 1.098, 8.211], [1.986, 10.713, 8.874], [5.565, 5.797, 8.96], [7.648, 4.601, 9.468], [1.686, 6.108, 9.292], [4.583, 12.783, 11.181], [1.432, 2.848, 9.783], [4.224, 2.413, 9.388], [8.488, 9.117, 9.724], [7.624, 2.178, 10.241], [5.943, 8.014, 9.89], [3.276, 8.357, 9.891], [6.375, 10.449, 10.866], [8.161, 6.797, 10.658], [3.368, 4.532, 10.921], [1.377, 12.362, 10.938], [5.808, 5.618, 11.561], [3.3, 10.585, 11.59], [0.855, 4.93, 11.872], [1.516, 7.897, 11.833], [5.668, 2.795, 11.915], [5.53, 11.094, 13.305], [7.432, 12.62, 12.016], [2.821, 2.058, 12.125], [4.372, 8.043, 12.291], [8.414, 10.031, 12.714], [3.822, 4.295, 13.455], [1.149, 12.272, 13.53], [8.969, 2.594, 13.61], [6.53, 8.524, 13.692], [7.572, 5.534, 13.584], [2.131, 9.666, 13.646], [2.795, 6.661, 13.664], [4.798, 1.433, 13.861], [3.406, 11.773, 14.837], [0.389, 7.719, 14.519], [1.367, 4.911, 14.715], [7.196, 0.881, 14.726], [6.226, 3.55, 14.677], [5.205, 6.377, 14.656], [2.538, 2.22, 14.894], [4.21, 9.094, 14.901], [8.157, 10.812, 15.157], [8.626, 2.946, 16.187], [4.851, 1.589, 16.285], [0.986, 12.541, 16.247], [7.641, 5.689, 16.148], [3.818, 4.357, 16.178], [6.72, 8.457, 16.224], [2.776, 7.056, 16.096], [5.796, 11.142, 16.135], [1.76, 9.777, 16.086], [6.218, 3.661, 17.467], [2.399, 2.3, 17.558], [7.231, 0.906, 17.531], [5.222, 6.385, 17.444], [1.39, 5.009, 17.474], [4.275, 9.104, 17.567], [0.428, 7.721, 17.419], [3.36, 11.806, 17.538], [8.175, 10.445, 17.578], [3.802, 4.326, 18.878], [8.639, 2.961, 18.874], [4.805, 1.587, 18.959], [2.822, 7.04, 18.812], [7.65, 5.697, 18.831], [1.917, 9.768, 18.842], [6.676, 8.43, 18.914], [0.96, 12.514, 18.947], [5.781, 11.135, 18.858], [1.366, 5.0, 20.168], [6.208, 3.642, 20.106], [2.408, 2.3, 20.223], [0.405, 7.758, 20.092], [5.22, 6.377, 20.132], [8.235, 10.465, 20.252], [4.291, 9.065, 20.283], [7.232, 0.924, 20.249], [3.373, 11.821, 20.197]]}}, {"contact_face": "(100)", "contact_strains_percent": [4.2, -4.5], "area_angstrom2": 106.4, "formula": "Ga50Pd96Sb48", "electron_barrier_eV": 0.43, "hole_barrier_eV": 0.11, "interface_energy_J_per_m2": -1.93, "k_mesh": [4, 2, 1], "largest_force_eV_per_angstrom": 0.068, "relaxation_settled": true, "thickest_mixed_layer_angstrom": 7.4, "contact_atoms": 96, "contact_atoms_over_3.6_angstrom_from_the_semiconductors": 17, "structure_from_the_learned_potential": {"lattice_angstrom": [[4.336, 6.132, 0.0], [-13.008, 6.132, 0.0], [0.746, 3.992, 37.134]], "species": ["Ga", "Ga", "Pd", "Pd", "Pd", "Pd", "Pd", "Pd", "Pd", "Pd", "Pd", "Pd", "Pd", "Pd", "Ga", "Ga", "Sb", "Ga", "Sb", "Sb", "Pd", "Sb", "Pd", "Pd", "Pd", "Pd", "Ga", "Pd", "Pd", "Pd", "Pd", "Pd", "Pd", "Ga", "Sb", "Ga", "Sb", "Ga", "Sb", "Sb", "Ga", "Pd", "Pd", "Pd", "Ga", "Ga", "Ga", "Sb", "Sb", "Sb", "Sb", "Sb", "Sb", "Sb", "Sb", "Ga", "Ga", "Ga", "Ga", "Sb", "Sb", "Sb", "Sb", "Ga", "Ga", "Ga", "Ga", "Sb", "Sb", "Sb", "Sb", "Ga", "Ga", "Ga", "Ga", "Sb", "Sb", "Sb", "Sb", "Ga", "Ga", "Ga", "Ga", "Sb", "Sb", "Sb", "Sb", "Ga", "Ga", "Ga", "Ga", "Sb", "Sb", "Sb", "Sb", "Ga", "Ga", "Ga", "Ga", "Sb", "Sb", "Ga", "Sb", "Pd", "Sb", "Ga", "Ga", "Pd", "Sb", "Pd", "Pd", "Ga", "Pd", "Ga", "Ga", "Pd", "Sb", "Pd", "Pd", "Pd", "Sb", "Pd", "Pd", "Pd", "Sb", "Ga", "Ga", "Pd", "Pd", "Pd", "Pd", "Sb", "Sb", "Ga", "Pd", "Pd", "Pd", "Sb", "Pd", "Pd", "Pd", "Pd", "Pd", "Pd", "Pd", "Pd", "Pd", "Sb", "Ga", "Ga", "Ga", "Ga", "Pd", "Pd", "Pd", "Pd", "Pd", "Pd", "Pd", "Pd", "Pd", "Pd", "Pd", "Pd", "Pd", "Pd", "Pd", "Pd", "Pd", "Pd", "Pd", "Pd", "Pd", "Pd", "Pd", "Pd", "Pd", "Pd", "Pd", "Pd", "Pd", "Pd", "Pd", "Pd", "Pd", "Pd", "Pd", "Pd", "Pd", "Pd", "Pd", "Pd", "Pd", "Pd"], "cartesian_positions_angstrom": [[0.48, 3.18, -15.052], [-9.074, 7.026, -14.871], [-2.07, 2.761, -14.527], [-0.724, 8.328, -14.426], [-6.858, 10.11, -14.564], [-2.902, 5.34, -14.455], [-8.435, 4.551, -14.46], [-5.672, 4.799, -14.313], [-0.09, 5.608, -14.495], [-6.482, 7.382, -14.463], [-3.62, 7.95, -14.51], [2.795, 6.097, -14.404], [-9.93, 9.394, -14.312], [-11.766, 6.996, -14.279], [-3.889, 3.785, -12.819], [-5.367, 9.008, -12.906], [-8.373, 11.064, -12.806], [-0.633, 1.807, -12.731], [-1.826, 6.857, -12.591], [-7.193, 5.79, -12.324], [1.182, 7.427, -12.531], [1.347, 4.777, -12.446], [-4.529, 6.485, -12.246], [-9.935, 5.777, -12.47], [-8.017, 8.398, -12.192], [-1.259, 4.188, -12.117], [-10.523, 8.162, -12.186], [-12.263, 6.736, -10.874], [-7.296, 3.092, -12.151], [-9.692, 10.548, -10.523], [-3.38, 3.059, -10.455], [-0.243, 6.514, -10.376], [-5.424, 8.519, -10.473], [2.45, 6.942, -10.391], [-4.836, 5.262, -9.893], [-1.542, 8.734, -10.13], [-10.078, 4.952, -9.966], [-7.804, 8.997, -9.761], [-1.108, 4.229, -9.439], [1.445, 2.776, -9.455], [-8.628, 11.94, -8.422], [-3.141, 10.709, -9.792], [-3.203, 3.85, -7.82], [-9.44, 9.666, -7.869], [-8.372, 5.849, -7.78], [-0.115, 6.139, -7.616], [-4.235, 6.319, -7.509], [-6.495, 7.754, -7.647], [-2.126, 7.843, -7.641], [-2.171, 1.355, -7.614], [-10.791, 7.217, -7.247], [-8.672, 4.599, -5.42], [-4.336, 4.599, -5.42], [-8.672, 10.731, -5.42], [0.0, 4.599, -5.42], [-6.504, 9.198, -5.42], [-6.504, 3.066, -5.42], [-10.84, 9.198, -5.42], [-2.168, 3.066, -5.42], [-6.504, 7.665, -3.252], [-2.168, 7.665, -3.252], [-10.84, 7.665, -3.252], [-2.168, 1.533, -3.252], [-8.672, 6.132, -3.252], [-4.336, 6.132, -3.252], [0.0, 0.0, -3.252], [0.0, 6.132, -3.252], [-8.672, 4.599, -1.084], [-4.336, 4.599, -1.084], [-8.672, 10.731, -1.084], [0.0, 4.599, -1.084], [-6.504, 9.198, -1.084], [-6.504, 3.066, -1.084], [-10.84, 9.198, -1.084], [-2.168, 3.066, -1.084], [-6.504, 7.665, 1.084], [-2.168, 7.665, 1.084], [-10.84, 7.665, 1.084], [-2.168, 1.533, 1.084], [-8.672, 6.132, 1.084], [-4.336, 6.132, 1.084], [-13.008, 6.132, 1.084], [0.0, 6.132, 1.084], [-8.672, 4.599, 3.252], [-4.336, 4.599, 3.252], [-8.672, 10.731, 3.252], [0.0, 4.599, 3.252], [-6.504, 9.198, 3.252], [-6.504, 3.066, 3.252], [2.168, 3.066, 3.252], [-2.168, 3.066, 3.252], [-6.504, 7.665, 5.42], [-2.168, 7.665, 5.42], [-10.84, 7.665, 5.42], [-2.168, 1.533, 5.42], [-8.672, 6.132, 5.42], [-4.336, 6.132, 5.42], [-13.008, 6.132, 5.42], [0.0, 6.132, 5.42], [-4.672, 4.017, 7.087], [-8.384, 4.352, 7.317], [-6.551, 9.697, 7.183], [-0.03, 4.607, 7.729], [-3.304, 6.576, 7.784], [-8.676, 11.465, 7.958], [-2.187, 2.946, 7.716], [-9.822, 8.329, 8.005], [-12.277, 8.06, 7.963], [-5.853, 7.322, 8.643], [-6.309, 4.635, 9.09], [2.267, 4.24, 9.314], [-2.078, 8.246, 9.284], [-7.814, 9.227, 9.258], [-3.619, 4.777, 9.642], [-8.754, 5.586, 9.66], [-1.298, 5.853, 9.752], [1.219, 6.738, 9.935], [-1.904, 2.968, 10.25], [-9.815, 7.69, 10.45], [-4.01, 7.13, 10.504], [-12.451, 7.508, 10.522], [-7.07, 6.978, 10.956], [-4.954, 3.22, 11.114], [-3.398, 10.366, 11.731], [-6.156, 10.143, 11.282], [-9.108, 10.151, 11.296], [-0.388, 4.351, 11.875], [2.356, 5.79, 12.138], [-0.251, 6.765, 12.219], [-2.801, 5.147, 12.272], [-11.252, 9.265, 12.2], [-5.474, 5.475, 12.478], [-2.583, 7.949, 12.614], [-3.046, 2.59, 12.619], [-7.76, 11.868, 12.561], [-5.27, 8.247, 12.775], [-0.707, 1.958, 12.726], [-8.903, 6.967, 12.942], [-5.578, 10.96, 14.102], [-1.017, 4.126, 14.432], [-4.272, 6.348, 14.646], [1.395, 7.137, 14.535], [-7.096, 5.624, 14.536], [-7.509, 8.501, 14.506], [-10.854, 7.755, 14.455], [-1.504, 6.869, 14.704], [-3.842, 3.655, 14.659], [1.71, 4.467, 14.597], [-8.073, 10.965, 14.893], [-2.011, 9.348, 15.159], [-0.387, 1.444, 15.056], [-4.966, 8.769, 15.18], [-9.45, 9.452, 16.362], [-11.637, 6.422, 16.63], [2.947, 5.934, 16.579], [0.153, 5.622, 16.576], [0.772, 2.985, 16.575], [-2.014, 2.541, 16.636], [-0.378, 8.237, 16.768], [-3.234, 7.757, 16.724], [-2.592, 5.162, 16.632], [-5.334, 4.764, 16.753], [-8.17, 4.285, 16.643], [-6.611, 9.956, 16.684], [-6.148, 7.252, 16.683], [-8.902, 6.832, 16.428], [1.864, 4.444, 18.606], [-0.266, 1.422, 18.592], [1.28, 7.099, 18.638], [-1.546, 6.641, 18.664], [-0.879, 4.055, 18.586], [-3.63, 3.666, 18.685], [-2.172, 9.315, 18.678], [-4.959, 8.845, 18.642], [-4.316, 6.255, 18.734], [-7.134, 5.786, 18.72], [-9.873, 5.394, 18.611], [-8.386, 10.995, 18.566], [-7.81, 8.36, 18.566], [-10.506, 7.997, 18.561], [0.178, 5.498, 20.608], [-1.886, 2.554, 20.594], [-0.469, 8.234, 20.532], [-3.248, 7.768, 20.702], [-2.586, 5.156, 20.718], [-5.41, 4.714, 20.661], [-8.256, 4.225, 20.677], [-6.662, 9.925, 20.52], [-6.02, 7.347, 20.695], [-8.823, 6.88, 20.645], [-11.616, 6.438, 20.588], [2.972, 5.999, 20.532], [-9.441, 9.513, 20.602], [0.83, 2.92, 20.681]]}, "structure_relaxed_in_r2scan": {"lattice_angstrom": [[4.336, 6.132, 0.0], [-13.008, 6.132, 0.0], [0.74, 4.002, 37.169]], "species": ["Ga", "Ga", "Pd", "Pd", "Pd", "Pd", "Pd", "Pd", "Pd", "Pd", "Pd", "Pd", "Pd", "Pd", "Ga", "Ga", "Sb", "Ga", "Sb", "Sb", "Pd", "Sb", "Pd", "Pd", "Pd", "Pd", "Ga", "Pd", "Pd", "Pd", "Pd", "Pd", "Pd", "Ga", "Sb", "Ga", "Sb", "Ga", "Sb", "Sb", "Ga", "Pd", "Pd", "Pd", "Ga", "Ga", "Ga", "Sb", "Sb", "Sb", "Sb", "Sb", "Sb", "Sb", "Sb", "Ga", "Ga", "Ga", "Ga", "Sb", "Sb", "Sb", "Sb", "Ga", "Ga", "Ga", "Ga", "Sb", "Sb", "Sb", "Sb", "Ga", "Ga", "Ga", "Ga", "Sb", "Sb", "Sb", "Sb", "Ga", "Ga", "Ga", "Ga", "Sb", "Sb", "Sb", "Sb", "Ga", "Ga", "Ga", "Ga", "Sb", "Sb", "Sb", "Sb", "Ga", "Ga", "Ga", "Ga", "Sb", "Sb", "Ga", "Sb", "Pd", "Sb", "Ga", "Ga", "Pd", "Sb", "Pd", "Pd", "Ga", "Pd", "Ga", "Ga", "Pd", "Sb", "Pd", "Pd", "Pd", "Sb", "Pd", "Pd", "Pd", "Sb", "Ga", "Ga", "Pd", "Pd", "Pd", "Pd", "Sb", "Sb", "Ga", "Pd", "Pd", "Pd", "Sb", "Pd", "Pd", "Pd", "Pd", "Pd", "Pd", "Pd", "Pd", "Pd", "Sb", "Ga", "Ga", "Ga", "Ga", "Pd", "Pd", "Pd", "Pd", "Pd", "Pd", "Pd", "Pd", "Pd", "Pd", "Pd", "Pd", "Pd", "Pd", "Pd", "Pd", "Pd", "Pd", "Pd", "Pd", "Pd", "Pd", "Pd", "Pd", "Pd", "Pd", "Pd", "Pd", "Pd", "Pd", "Pd", "Pd", "Pd", "Pd", "Pd", "Pd", "Pd", "Pd", "Pd", "Pd", "Pd", "Pd"], "cartesian_positions_angstrom": [[0.484, 3.165, -15.094], [-9.07, 7.006, -14.946], [-2.064, 2.745, -14.53], [-0.688, 8.338, -14.454], [-6.857, 10.112, -14.596], [-2.9, 5.328, -14.458], [-8.449, 4.552, -14.478], [-5.657, 4.794, -14.33], [-0.076, 5.612, -14.52], [-6.501, 7.38, -14.499], [-3.617, 7.95, -14.524], [2.823, 6.089, -14.389], [-9.873, 9.374, -14.315], [-11.742, 7.002, -14.25], [-3.889, 3.79, -12.809], [-5.388, 8.998, -12.947], [-8.339, 11.046, -12.813], [-0.655, 1.812, -12.714], [-1.828, 6.899, -12.622], [-7.188, 5.789, -12.383], [1.17, 7.426, -12.523], [1.354, 4.772, -12.48], [-4.549, 6.491, -12.265], [-9.921, 5.73, -12.432], [-7.963, 8.396, -12.16], [-1.28, 4.226, -12.138], [-10.468, 8.129, -12.195], [-12.236, 6.734, -10.905], [-7.362, 3.102, -12.134], [-9.663, 10.595, -10.509], [-3.386, 3.069, -10.431], [-0.317, 6.586, -10.33], [-5.457, 8.487, -10.5], [2.39, 6.936, -10.367], [-4.829, 5.287, -9.914], [-1.582, 8.831, -10.1], [-10.08, 4.916, -9.918], [-7.798, 8.995, -9.73], [-1.086, 4.222, -9.468], [1.459, 2.795, -9.51], [-8.622, 11.936, -8.436], [-3.149, 10.823, -9.814], [-3.116, 3.744, -7.761], [-9.484, 9.668, -7.868], [-8.422, 5.908, -7.754], [-0.119, 6.126, -7.616], [-4.253, 6.282, -7.532], [-6.496, 7.757, -7.627], [-2.13, 7.822, -7.644], [-2.129, 1.266, -7.553], [-10.845, 7.201, -7.251], [-8.672, 4.599, -5.42], [-4.336, 4.599, -5.42], [-8.672, 10.731, -5.42], [0.0, 4.599, -5.42], [-6.504, 9.198, -5.42], [-6.504, 3.066, -5.42], [-10.84, 9.198, -5.42], [-2.168, 3.066, -5.42], [-6.504, 7.665, -3.252], [-2.168, 7.665, -3.252], [-10.84, 7.665, -3.252], [-2.168, 1.533, -3.252], [-8.672, 6.132, -3.252], [-4.336, 6.132, -3.252], [0.0, 0.0, -3.252], [0.0, 6.132, -3.252], [-8.672, 4.599, -1.084], [-4.336, 4.599, -1.084], [-8.672, 10.731, -1.084], [0.0, 4.599, -1.084], [-6.504, 9.198, -1.084], [-6.504, 3.066, -1.084], [-10.84, 9.198, -1.084], [-2.168, 3.066, -1.084], [-6.504, 7.665, 1.084], [-2.168, 7.665, 1.084], [-10.84, 7.665, 1.084], [-2.168, 1.533, 1.084], [-8.672, 6.132, 1.084], [-4.336, 6.132, 1.084], [-13.008, 6.132, 1.084], [0.0, 6.132, 1.084], [-8.672, 4.599, 3.252], [-4.336, 4.599, 3.252], [-8.672, 10.731, 3.252], [0.0, 4.599, 3.252], [-6.504, 9.198, 3.252], [-6.504, 3.066, 3.252], [2.168, 3.066, 3.252], [-2.168, 3.066, 3.252], [-6.504, 7.665, 5.42], [-2.168, 7.665, 5.42], [-10.84, 7.665, 5.42], [-2.168, 1.533, 5.42], [-8.672, 6.132, 5.42], [-4.336, 6.132, 5.42], [-13.008, 6.132, 5.42], [0.0, 6.132, 5.42], [-4.676, 4.014, 7.07], [-8.393, 4.364, 7.311], [-6.548, 9.704, 7.171], [-0.013, 4.645, 7.732], [-3.328, 6.588, 7.806], [-8.678, 11.465, 7.953], [-2.18, 3.003, 7.67], [-9.846, 8.318, 8.039], [-12.312, 8.077, 7.93], [-5.937, 7.302, 8.652], [-6.303, 4.618, 9.103], [2.276, 4.246, 9.326], [-2.164, 8.269, 9.273], [-7.827, 9.27, 9.257], [-3.59, 4.716, 9.607], [-8.718, 5.573, 9.662], [-1.323, 5.887, 9.789], [1.201, 6.736, 9.936], [-1.833, 2.938, 10.198], [-9.762, 7.668, 10.467], [-4.097, 7.036, 10.507], [-12.411, 7.528, 10.49], [-7.086, 6.97, 11.04], [-4.934, 3.168, 11.093], [-3.392, 10.328, 11.727], [-6.151, 10.109, 11.274], [-9.081, 10.228, 11.299], [-0.376, 4.34, 11.862], [2.368, 5.812, 12.135], [-0.24, 6.75, 12.253], [-2.806, 5.107, 12.229], [-11.219, 9.289, 12.184], [-5.467, 5.424, 12.465], [-2.589, 7.882, 12.579], [-3.016, 2.583, 12.614], [-7.696, 11.909, 12.55], [-5.241, 8.256, 12.784], [-0.667, 1.962, 12.709], [-8.96, 6.986, 13.004], [-5.564, 10.95, 14.128], [-1.018, 4.148, 14.42], [-4.252, 6.335, 14.608], [1.401, 7.13, 14.534], [-7.086, 5.617, 14.496], [-7.476, 8.496, 14.495], [-10.915, 7.783, 14.466], [-1.5, 6.909, 14.707], [-3.828, 3.635, 14.662], [1.693, 4.462, 14.634], [-8.049, 10.972, 14.88], [-2.002, 9.352, 15.216], [-0.414, 1.454, 15.064], [-4.927, 8.756, 15.203], [-9.445, 9.457, 16.325], [-11.635, 6.421, 16.644], [2.947, 5.945, 16.596], [0.149, 5.631, 16.589], [0.756, 2.982, 16.596], [-2.017, 2.55, 16.646], [-0.371, 8.241, 16.792], [-3.241, 7.742, 16.741], [-2.58, 5.161, 16.624], [-5.306, 4.782, 16.749], [-8.153, 4.305, 16.647], [-6.601, 9.956, 16.672], [-6.157, 7.251, 16.669], [-8.912, 6.833, 16.366], [1.854, 4.445, 18.609], [-0.266, 1.42, 18.61], [1.288, 7.099, 18.653], [-1.549, 6.644, 18.679], [-0.878, 4.054, 18.597], [-3.616, 3.67, 18.706], [-2.174, 9.327, 18.677], [-4.967, 8.851, 18.641], [-4.326, 6.259, 18.752], [-7.114, 5.797, 18.731], [-9.849, 5.407, 18.601], [-8.393, 10.988, 18.558], [-7.819, 8.356, 18.547], [-10.499, 8.001, 18.548], [0.171, 5.499, 20.622], [-1.877, 2.551, 20.626], [-0.473, 8.24, 20.554], [-3.241, 7.782, 20.712], [-2.578, 5.154, 20.738], [-5.419, 4.716, 20.687], [-8.258, 4.23, 20.702], [-6.665, 9.924, 20.513], [-6.02, 7.358, 20.732], [-8.816, 6.879, 20.651], [-11.6, 6.451, 20.586], [2.974, 5.988, 20.565], [-9.451, 9.497, 20.591], [0.825, 2.925, 20.702]]}}, {"contact_face": "(110)", "contact_strains_percent": [-3.9, -3.9], "area_angstrom2": 79.8, "formula": "Ga35Pd74Sb32", "electron_barrier_eV": 0.44, "hole_barrier_eV": 0.1, "interface_energy_J_per_m2": -2.08, "k_mesh": [4, 4, 1], "largest_force_eV_per_angstrom": 0.063, "relaxation_settled": true, "thickest_mixed_layer_angstrom": 8.0, "contact_atoms": 74, "contact_atoms_over_3.6_angstrom_from_the_semiconductors": 10, "structure_from_the_learned_potential": {"lattice_angstrom": [[4.336, 6.132, 0.0], [-8.672, 6.132, 0.0], [4.232, 0.812, 35.17]], "species": ["Pd", "Pd", "Pd", "Pd", "Pd", "Pd", "Pd", "Ga", "Pd", "Ga", "Pd", "Pd", "Ga", "Pd", "Pd", "Pd", "Sb", "Pd", "Pd", "Sb", "Pd", "Pd", "Pd", "Sb", "Pd", "Pd", "Pd", "Ga", "Ga", "Ga", "Pd", "Pd", "Ga", "Pd", "Ga", "Pd", "Sb", "Sb", "Sb", "Sb", "Sb", "Sb", "Ga", "Ga", "Ga", "Sb", "Sb", "Sb", "Ga", "Ga", "Ga", "Sb", "Sb", "Sb", "Ga", "Ga", "Ga", "Sb", "Sb", "Sb", "Ga", "Ga", "Ga", "Sb", "Sb", "Sb", "Ga", "Ga", "Ga", "Sb", "Sb", "Sb", "Ga", "Ga", "Ga", "Sb", "Sb", "Sb", "Pd", "Ga", "Ga", "Ga", "Pd", "Ga", "Pd", "Pd", "Pd", "Pd", "Pd", "Pd", "Ga", "Sb", "Sb", "Sb", "Pd", "Ga", "Pd", "Pd", "Pd", "Sb", "Pd", "Pd", "Pd", "Pd", "Pd", "Sb", "Pd", "Ga", "Ga", "Pd", "Pd", "Pd", "Pd", "Pd", "Pd", "Pd", "Ga", "Pd", "Pd", "Pd", "Pd", "Pd", "Pd", "Pd", "Pd", "Pd", "Pd", "Pd", "Pd", "Pd", "Pd", "Pd", "Pd", "Pd", "Pd", "Pd", "Pd", "Pd", "Pd", "Pd", "Pd"], "cartesian_positions_angstrom": [[0.249, 7.509, -14.306], [-1.999, 4.368, -14.441], [-4.082, 5.951, -14.305], [0.236, 2.888, -14.299], [-6.156, 7.64, -14.166], [2.57, 5.843, -13.853], [-2.013, 9.194, -13.994], [-4.546, 9.901, -13.905], [-3.135, 11.716, -13.139], [-1.922, 6.802, -13.147], [-0.004, 5.172, -12.916], [2.258, 8.386, -12.734], [-5.103, 4.784, -12.472], [-4.02, 7.892, -12.388], [2.303, 3.54, -12.141], [-0.336, 8.366, -11.802], [0.315, 1.785, -11.953], [-2.649, 4.84, -11.779], [-2.562, 9.795, -11.048], [1.397, 6.203, -11.088], [3.903, 5.501, -10.925], [-6.14, 6.896, -10.986], [0.01, 3.973, -10.372], [-4.899, 9.045, -9.94], [1.836, 8.551, -9.936], [-4.645, 4.878, -9.837], [-2.9, 7.205, -9.855], [-0.783, 8.621, -9.404], [-2.006, 4.863, -9.303], [-2.784, 11.474, -9.24], [0.27, 1.437, -9.04], [0.185, 5.672, -7.88], [1.4, 3.562, -8.308], [3.541, 4.98, -8.096], [-4.404, 6.208, -7.78], [0.846, 9.682, -7.664], [2.344, 7.387, -7.6], [-1.893, 7.314, -7.298], [-6.867, 7.051, -6.931], [-4.336, 4.599, -5.42], [-4.336, 10.731, -5.42], [0.0, 4.599, -5.42], [-2.168, 9.198, -5.42], [-6.504, 9.198, -5.42], [-2.168, 3.066, -5.42], [-2.168, 7.665, -3.252], [-6.504, 7.665, -3.252], [-2.168, 1.533, -3.252], [-4.336, 6.132, -3.252], [-4.336, 12.264, -3.252], [0.0, 6.132, -3.252], [-4.336, 4.599, -1.084], [-4.336, 10.731, -1.084], [0.0, 4.599, -1.084], [-2.168, 9.198, -1.084], [-6.504, 9.198, -1.084], [-2.168, 3.066, -1.084], [-2.168, 7.665, 1.084], [-6.504, 7.665, 1.084], [-2.168, 1.533, 1.084], [-4.336, 6.132, 1.084], [4.336, 6.132, 1.084], [0.0, 6.132, 1.084], [-4.336, 4.599, 3.252], [-4.336, 10.731, 3.252], [0.0, 4.599, 3.252], [-2.168, 9.198, 3.252], [-6.504, 9.198, 3.252], [-2.168, 3.066, 3.252], [-2.168, 7.665, 5.42], [-6.504, 7.665, 5.42], [-2.168, 1.533, 5.42], [-4.336, 6.132, 5.42], [4.336, 6.132, 5.42], [0.0, 6.132, 5.42], [-4.456, 4.309, 7.395], [0.056, 4.703, 7.662], [-4.087, 11.05, 7.703], [0.538, 7.914, 7.725], [3.118, 8.195, 7.992], [-2.2, 8.102, 8.167], [-6.735, 8.674, 8.055], [2.322, 5.069, 9.091], [-2.293, 4.198, 9.391], [-3.67, 6.23, 9.028], [-4.435, 8.906, 9.19], [-1.988, 10.562, 9.284], [-8.259, 6.957, 9.39], [-0.78, 6.268, 9.655], [1.969, 7.931, 10.223], [-0.437, 8.77, 10.361], [-5.78, 6.962, 10.466], [-4.297, 10.964, 11.13], [1.168, 5.652, 11.452], [-6.436, 9.371, 11.428], [-2.87, 6.529, 11.379], [-2.08, 4.073, 11.898], [-2.603, 9.092, 11.722], [-4.799, 4.825, 11.782], [-0.176, 2.161, 11.906], [-0.72, 7.114, 12.388], [-4.677, 7.659, 12.88], [2.106, 7.392, 13.272], [-4.22, 12.204, 13.449], [0.145, 4.424, 13.503], [0.309, 9.216, 13.66], [-2.805, 5.931, 13.826], [-2.211, 10.768, 13.68], [-6.464, 9.098, 13.96], [-2.032, 8.406, 14.64], [-6.268, 6.726, 14.958], [0.102, 2.119, 15.004], [-4.259, 9.818, 14.798], [0.053, 6.743, 15.037], [-2.03, 3.72, 15.099], [2.278, 5.27, 15.016], [-4.295, 5.36, 15.677], [0.136, 4.473, 16.503], [2.262, 7.526, 16.514], [-2.013, 6.086, 16.542], [0.07, 9.074, 16.491], [-4.1, 7.695, 16.446], [-2.132, 10.516, 16.456], [-6.349, 9.084, 16.513], [-4.224, 12.098, 16.454], [-2.041, 3.731, 17.967], [0.136, 6.77, 18.013], [-4.174, 5.289, 18.096], [-2.042, 8.329, 18.076], [-6.335, 6.762, 17.888], [-4.229, 9.841, 18.059], [0.138, 2.156, 17.906], [2.298, 5.231, 17.975], [0.187, 9.115, 19.438], [-2.049, 6.028, 19.519], [-2.008, 10.701, 19.458], [-4.214, 7.479, 19.596], [-4.143, 12.188, 19.422], [-6.392, 8.948, 19.453], [2.335, 7.593, 19.418], [0.069, 4.419, 19.431]]}, "structure_relaxed_in_r2scan": {"lattice_angstrom": [[4.336, 6.132, 0.0], [-8.672, 6.132, 0.0], [4.209, 0.8, 35.198]], "species": ["Pd", "Pd", "Pd", "Pd", "Pd", "Pd", "Pd", "Ga", "Pd", "Ga", "Pd", "Pd", "Ga", "Pd", "Pd", "Pd", "Sb", "Pd", "Pd", "Sb", "Pd", "Pd", "Pd", "Sb", "Pd", "Pd", "Pd", "Ga", "Ga", "Ga", "Pd", "Pd", "Ga", "Pd", "Ga", "Pd", "Sb", "Sb", "Sb", "Sb", "Sb", "Sb", "Ga", "Ga", "Ga", "Sb", "Sb", "Sb", "Ga", "Ga", "Ga", "Sb", "Sb", "Sb", "Ga", "Ga", "Ga", "Sb", "Sb", "Sb", "Ga", "Ga", "Ga", "Sb", "Sb", "Sb", "Ga", "Ga", "Ga", "Sb", "Sb", "Sb", "Ga", "Ga", "Ga", "Sb", "Sb", "Sb", "Pd", "Ga", "Ga", "Ga", "Pd", "Ga", "Pd", "Pd", "Pd", "Pd", "Pd", "Pd", "Ga", "Sb", "Sb", "Sb", "Pd", "Ga", "Pd", "Pd", "Pd", "Sb", "Pd", "Pd", "Pd", "Pd", "Pd", "Sb", "Pd", "Ga", "Ga", "Pd", "Pd", "Pd", "Pd", "Pd", "Pd", "Pd", "Ga", "Pd", "Pd", "Pd", "Pd", "Pd", "Pd", "Pd", "Pd", "Pd", "Pd", "Pd", "Pd", "Pd", "Pd", "Pd", "Pd", "Pd", "Pd", "Pd", "Pd", "Pd", "Pd", "Pd", "Pd"], "cartesian_positions_angstrom": [[0.256, 7.548, -14.333], [-1.984, 4.381, -14.453], [-4.074, 5.955, -14.292], [0.25, 2.889, -14.321], [-6.157, 7.64, -14.174], [2.616, 5.859, -13.85], [-1.996, 9.208, -13.99], [-4.544, 9.892, -13.934], [-3.144, 11.708, -13.155], [-1.912, 6.789, -13.205], [0.045, 5.199, -12.961], [2.258, 8.404, -12.735], [-5.094, 4.757, -12.483], [-4.018, 7.916, -12.414], [2.281, 3.561, -12.139], [-0.368, 8.287, -11.796], [0.32, 1.778, -12.001], [-2.635, 4.86, -11.801], [-2.55, 9.791, -11.065], [1.36, 6.216, -11.069], [3.883, 5.534, -10.949], [-6.13, 6.911, -11.017], [-0.005, 3.991, -10.411], [-4.886, 9.095, -9.98], [1.812, 8.581, -9.966], [-4.638, 4.874, -9.847], [-2.953, 7.198, -9.862], [-0.844, 8.64, -9.405], [-2.013, 4.884, -9.323], [-2.772, 11.503, -9.281], [0.244, 1.453, -9.098], [0.164, 5.634, -7.887], [1.435, 3.56, -8.366], [3.596, 4.995, -8.114], [-4.383, 6.201, -7.765], [0.848, 9.674, -7.667], [2.31, 7.375, -7.634], [-1.894, 7.295, -7.298], [-6.841, 7.093, -6.981], [-4.336, 4.599, -5.42], [-4.336, 10.731, -5.42], [0.0, 4.599, -5.42], [-2.168, 9.198, -5.42], [-6.504, 9.198, -5.42], [-2.168, 3.066, -5.42], [-2.168, 7.665, -3.252], [-6.504, 7.665, -3.252], [-2.168, 1.533, -3.252], [-4.336, 6.132, -3.252], [-4.336, 12.264, -3.252], [0.0, 6.132, -3.252], [-4.336, 4.599, -1.084], [-4.336, 10.731, -1.084], [0.0, 4.599, -1.084], [-2.168, 9.198, -1.084], [-6.504, 9.198, -1.084], [-2.168, 3.066, -1.084], [-2.168, 7.665, 1.084], [-6.504, 7.665, 1.084], [-2.168, 1.533, 1.084], [-4.336, 6.132, 1.084], [4.336, 6.132, 1.084], [0.0, 6.132, 1.084], [-4.336, 4.599, 3.252], [-4.336, 10.731, 3.252], [0.0, 4.599, 3.252], [-2.168, 9.198, 3.252], [-6.504, 9.198, 3.252], [-2.168, 3.066, 3.252], [-2.168, 7.665, 5.42], [-6.504, 7.665, 5.42], [-2.168, 1.533, 5.42], [-4.336, 6.132, 5.42], [4.336, 6.132, 5.42], [0.0, 6.132, 5.42], [-4.454, 4.338, 7.397], [0.086, 4.729, 7.681], [-4.066, 11.103, 7.724], [0.52, 7.92, 7.632], [3.138, 8.245, 7.954], [-2.162, 8.126, 8.154], [-6.714, 8.686, 8.031], [2.341, 4.98, 9.108], [-2.251, 4.202, 9.357], [-3.622, 6.238, 9.006], [-4.378, 8.906, 9.171], [-1.978, 10.617, 9.328], [-8.252, 7.0, 9.413], [-0.76, 6.332, 9.662], [1.964, 7.923, 10.147], [-0.407, 8.816, 10.395], [-5.739, 6.982, 10.424], [-4.279, 10.928, 11.122], [1.214, 5.683, 11.474], [-6.483, 9.342, 11.425], [-2.841, 6.516, 11.378], [-2.124, 4.068, 11.874], [-2.584, 9.07, 11.762], [-4.819, 4.854, 11.815], [-0.238, 2.144, 11.897], [-0.696, 7.108, 12.403], [-4.692, 7.648, 12.874], [2.105, 7.412, 13.336], [-4.223, 12.195, 13.42], [0.154, 4.369, 13.441], [0.286, 9.222, 13.705], [-2.799, 5.943, 13.824], [-2.228, 10.763, 13.724], [-6.458, 9.081, 13.968], [-2.033, 8.406, 14.653], [-6.268, 6.723, 14.96], [0.098, 2.106, 15.007], [-4.265, 9.82, 14.822], [0.036, 6.696, 15.017], [-2.021, 3.722, 15.084], [2.264, 5.253, 14.996], [-4.285, 5.346, 15.682], [0.132, 4.472, 16.508], [2.249, 7.51, 16.497], [-2.018, 6.086, 16.555], [0.067, 9.053, 16.503], [-4.099, 7.684, 16.438], [-2.127, 10.525, 16.475], [-6.356, 9.08, 16.51], [-4.232, 12.087, 16.445], [-2.043, 3.731, 17.972], [0.13, 6.757, 18.028], [-4.182, 5.285, 18.111], [-2.055, 8.326, 18.087], [-6.347, 6.774, 17.892], [-4.238, 9.833, 18.065], [0.126, 2.157, 17.898], [2.296, 5.227, 17.985], [0.179, 9.103, 19.456], [-2.049, 6.025, 19.547], [-2.022, 10.698, 19.476], [-4.228, 7.474, 19.592], [-4.146, 12.19, 19.429], [-6.405, 8.943, 19.467], [2.334, 7.59, 19.413], [0.054, 4.424, 19.449]]}}], "notes_on_the_results": {"notes": ["in all of its cells the two crystals have mixed, so the interface isn't abrupt: the barrier there is that of the mixed layer found, and not of the contact's own crystal and face, and the interface energy includes the heat of that reaction, as far as this thin cell and short search let it go", "the calculated gap is 0.2 to 0.4 eV narrower than the measured one"]}, "run_times": ["structure search with the learned potential PET-MAD, 8 runs (141 to 209 atoms): 673 to 1,175 s each on 16 vCPUs (AMD EPYC, Intel Xeon).", "r²SCAN relaxation in our DFT code, 3 runs (189 to 209 atoms): 222 to 360 s each on 60 vCPUs (AMD EPYC).", "r²SCAN single point in our DFT code (209 atoms): 661 s on 60 vCPUs (AMD EPYC).", "r²SCAN single point in our DFT code, 3 runs (141 to 194 atoms): 183 to 360 s each on 60 vCPUs (AMD EPYC).", "r²SCAN relaxation in our DFT code (141 atoms): 213 s on 16 vCPUs (Intel Xeon)."]}